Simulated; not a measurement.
{"formula": "SrYAgS3", "space_group": "P2_1/m", "property": "refractive index and optical absorption", "method": {"name": "r²SCAN by independent particles, moved to HSE06's gap, without excitons, local fields, phonons or spin–orbit coupling", "program": "dft", "known_error": "In our tests on 54 crystals with direct gaps over 1.2 eV, it missed the refractive index measured below the gap by 3% on average, while Abbe numbers were about a quarter too high, and absorption near the edge was often only half the measured."}, "notes": ["The onsets share the error of HSE06's gap. In our tests on 80 compounds of Cu or Ag, HSE06 missed the measured gap by 0.35 eV on average, and was usually too narrow.", "Coordinates of k are in the reciprocal axes of the conventional cell.", "The remaining notes are on the crystal's structure and ground state.", "r²SCAN puts Cu's and Ag's filled d levels too high, so such a compound's gap is typically 0.6 to 1.1 eV too narrow, and can close."], "caution": "Some of these results are doubtful; see the notes after them.", "structure": {"cell": {"a": 8.208, "b": 4.027, "c": 8.9, "beta": 104.22}, "sites": [["Ag", "2e", 0.0955, 0.25, 0.0861], ["Sr", "2e", 0.1981, 0.25, 0.7373], ["Y", "2e", 0.6732, 0.25, 0.6651], ["S", "2e", 0.1042, 0.25, 0.3708], ["S", "2e", 0.5606, 0.25, 0.346], ["S", "2e", 0.7456, 0.25, 0.986]], "relaxed_in": "r²SCAN", "starting_structure": "a calculated one from the Alexandria database"}, "values": {"refractive_index_at_long_wavelengths": 2.37, "electronic_permittivity": 5.61, "refractive_index_at_589_nm": 2.51, "refractive_index_at_589_nm_by_polarisation": {"at 34° from c": 2.49, "along b": 2.52, "at 48° from a": 2.53}, "birefringence_at_long_wavelengths": 0.025, "birefringence_at_589_nm": 0.035, "abbe_number": null, "onset_of_direct_absorption_at_1_per_μm_eV": 2.57, "onset_above_band_gap_eV": 0.61, "onset_of_direct_absorption_at_10_per_μm_eV": 3.77, "direct_absorption_at_589_nm_per_μm": 0.017, "efficiency_of_an_ideal_solar_cell_0.5_μm_thick_by_direct_absorption_percent": 7.5}, "ground_state": {"method": "r²SCAN", "program": "dft", "energy_above_hull_meV_per_atom": 22, "magnetic_order": "none"}, "notes_on_the_results": {"notes": ["Every transition is moved up by 0.57 eV, which makes the least direct gap 1.99 eV, as in HSE06. The band gap in HSE06 is 1.96 eV, and without phonons nothing is absorbed between the two.", "The transition across r²SCAN's least direct gap, at the zone-boundary point k = (0, 0, 0.5), is forbidden or nearly so: its Kane energy 2|p|²/m is under 0.01 eV. The first transition at that point whose mean Kane energy is 1 eV or more lies 1.81 eV higher.", "Direct absorption that is under 1 per μm, but can still matter in a thick piece, begins at the least direct gap of 1.99 eV.", "Some polarisation reaches 1 per μm at 2.51 eV, and at 3.08 eV all of them do, a spread of 0.57 eV. The first polarisation lies along b and the last at 7° from c, 90° apart. In between, the strongest absorption falls back to 1.7 per μm, at 2.81 eV.", "Up to 9 eV, the mean ε₂, smoothed by 0.1 eV, has peaks of 6.9 at 4.7 eV and 7.3 at 7.7 eV.", "Light of 589 nm lies above the direct gap, so the index there is the real part of a complex one, which we haven't tested and which can change fast with the wavelength. The mean index rises by 0.1557 from 656 to 486 nm, for an Abbe number of 9.7, which doesn't count, since the crystal absorbs at or near those wavelengths.", "Sunlight (AM1.5G) offers 15.5 mA/cm² above the band gap of 1.96 eV, of which a film 500 nm thick on a mirror, with no reflection at its front, absorbs 5.0. With only the radiative loss of a perfect absorber with that gap, a film's efficiency would be 7.5%.", "The remaining notes are on the crystal's structure and ground state.", "Another structure of this formula, one from OQMD in space group C2/m, lies 19 meV per atom below the crystal."]}, "run_times": {"this_property": ["HSE06 single point with band energies (12 atoms, 48 k-points, bands at 2 k-points): 23 s on 16 vCPUs (AMD EPYC).", "r²SCAN single point with independent-particle optics (12 atoms, 60 k-points, 30-point k-mesh for the optics, 131 bands, k·p interpolation between the k-points): 84 s on 4 vCPUs (AMD EPYC).", "r²SCAN single point with independent-particle optics (12 atoms, 60 k-points, 1 k-point for the optics, 39 empty bands): 18 s on 4 vCPUs (AMD EPYC).", "Together these used 13 vCPU-minutes."]}}